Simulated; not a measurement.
{"formula": "NaHgNpBr6", "space_group": "P312", "property": "relaxed structure and formation energy", "method": {"name": "r²SCAN+U (U = 1 eV on Np)", "program": "dft", "known_error": "On 18 oxides and halides of Np and Pu in our tests, each left out of the fit of its elements' energies, it missed measured formation enthalpies by 0.04 eV per atom on average, but, partly against estimated enthalpies, it put some halides 0.05 to 0.27 too low."}, "notes": ["A learned potential took the relaxation's first steps, and DFT finished it. No distortion of lower symmetry was looked for, except any that an order of spins or orbitals brings, so the crystal may be unstable against one.", "The values with spin–orbit coupling rest on a further run, with no atom moved and the spins started along c. All the others leave it out.", "The hull is built from a list of measured and predicted phases of these elements, in the same method. Most of those were relaxed by a learned potential and then loosely by DFT, which in a few left the potential's cell as it was.", "The energies of the metals with a U, and of O₂, F₂ and Cl₂, each have a shift that is fitted to measured formation enthalpies.", "In our tests on halides, partly against estimated enthalpies, the method favoured trivalent Np too much, by up to 0.25 eV per atom, which bears on the energy above the hull.", "The formation energy is relative to bcc Na, solid Hg, Np's fitted energy and solid Br₂.", "Our list of phases has no other structure of this formula, so none was compared.", "The moments on neptunium are the spins alone, without the orbital moment, which opposes the spin and is usually as large or larger. The real moments on neptunium, and their order, may be quite different, or they may vanish.", "Neptunium has no stable isotope, so this crystal is radioactive.", "Its gap is called direct or indirect in the zone of the magnetic cell, which is twice as large as the crystal's primitive cell and folds its bands.", "The formation energy isn't corrected for spin–orbit coupling.", "In our tests on NpO₂ and PuO₂, the gap in r²SCAN+U was 0.9 to 1.4 eV too narrow (against the measured gaps in McCleskey et al., J. Appl. Phys. 113, 013515, 2013).", "With spin–orbit coupling a gap in r²SCAN+U is usually too narrow, so it needn't be nearer the real one than the gap without.", "r²SCAN+U can choose the wrong magnetic order, or give one to a crystal that really has none."], "caution": "Some of these results are doubtful; see the notes after them.", "structure": {"cell": {"a": 7.226, "c": 6.379}, "sites": [["Na", "1a", 0, 0, 0], ["Hg", "1d", "1/3", "2/3", 0.5], ["Np", "1e", "2/3", "1/3", 0], ["Br", "6l", 0.3357, -0.002, 0.7438]], "relaxed_in": "r²SCAN+U (U = 1 eV on Np)", "before_relaxation": {"source": "a calculated one from the Alexandria database", "space_group": "P312", "cell": {"a": 7.411, "c": 8.093}, "sites": [["Na", "1a", 0, 0, 0], ["Hg", "1d", "1/3", "2/3", 0.5], ["Np", "1e", "2/3", "1/3", 0], ["Br", "6l", 0.3663, 0.0392, 0.8056]]}}, "values": {"formation_energy_eV_per_atom": -1.39, "energy_above_hull_meV_per_atom": 80, "band_gap_eV": 1.11, "gap_is_direct": true, "least_direct_gap_eV": 1.11, "density_g_per_cm3": 5.41, "volume_Å3_per_atom": 32.05, "magnetic_order": "antiferromagnetic", "kind_of_order_is_decided_in_this_method": false, "net_moment_μB_per_formula_unit": 0.0, "band_gap_with_spin_orbit_eV": 0.85, "dimensions_of_bonding": 3, "is_polar": false, "nearest_neighbours_Å": {"Hg–Br": 2.85, "Np–Br": 2.91, "Na–Br": 2.93}, "neighbours": {"Na": "6 Br at 2.93 Å [NaBr₆ octahedron]", "Hg": "6 Br at 2.85 Å [HgBr₆ octahedron, angles 87 to 93°]", "Np": "6 Br at 2.91 Å [NpBr₆ octahedron]", "Br": "1 Hg at 2.85 Å, 1 Np at 2.91 Å and 1 Na at 2.93 Å"}, "lowest_mixture_of_other_formulas": [{"formula": "NpBr3", "space_group": "P6_3/m", "share_of_atoms": 0.444, "formation_energy_eV_per_atom": -1.975, "structure_is_from": "the Materials Project"}, {"formula": "HgBr2", "space_group": "Cmc2_1", "share_of_atoms": 0.333, "formation_energy_eV_per_atom": -0.57, "structure_is_from": "the Materials Project"}, {"formula": "NaBr", "space_group": "Fm-3m", "share_of_atoms": 0.222, "formation_energy_eV_per_atom": -1.807, "structure_is_from": "the Materials Project"}], "energy_above_that_mixture_meV_per_atom": 80}, "notes_on_the_results": {"notes": ["The crystal's relaxation moved far from the starting structure.", "Through its 6 Br, Na shares edges with 3 Np, and corners with 6 Hg. Through its 6 Br, Hg shares corners with 6 Na and 6 Np. Through its 6 Br, Np shares edges with 3 Na, and corners with 6 Hg.", "The magnetic order is undecided, since the orders that were compared may have ended in different structures or states.", "An order of the f orbitals strains the crystal by up to 0.6% and shifts atoms by up to 0.02 Å, which is averaged out in the structure that is given.", "Occupations of the f shells' natural orbitals, out of 1 for each spin, with U = 1 eV on Np: Np, majority 1.00 × 2, 0.99 × 2, 0.05, 0.03, 0.01 and minority 0.04, 0.03 × 2, 0.01 × 3, 0.00. These 5f orbitals are found without spin–orbit coupling, which would mix them, so the real states are combinations of them.", "The electrons with a U may settle in several states, and this is the lowest that a search found in this cell. The orbitals with a U have less symmetry than the starting structure, and the atoms were free to follow."]}, "run_times": {"relaxation_and_ground_state": ["The learned potential PET-OMat, first guess at the structure, which DFT may not use (9 atoms): 11 s on 4 vCPUs (AMD EPYC).", "r²SCAN+U single point, 12 runs (spin-polarised): from 20 s (9 atoms, 3×3×3 k-mesh, light settings) to 99 s (9 atoms, 192 k-points) on 4 vCPUs (Intel Xeon), summing to 12 min.", "r²SCAN+U single point, 6 runs (18 atoms, spin-polarised): from 29 s (12 k-points, light settings) to 7.1 min (72 k-points) on 16 vCPUs (Intel Xeon), summing to 13 min.", "r²SCAN+U search for the lowest filling of the orbitals (9 atoms, 2×2×2 k-mesh, spin-polarised, light settings): 2.2 min on 4 vCPUs (Intel Xeon).", "r²SCAN+U search for the lowest filling of the orbitals (18 atoms, 4 k-points, spin-polarised, light settings): 2.4 min on 16 vCPUs (Intel Xeon).", "r²SCAN+U relaxation, 2 runs (9 atoms, spin-polarised): 36 s (80 k-points, 2 steps) and 5.0 min (4×4×4 k-mesh, 16 steps) on 16 vCPUs (Intel Xeon).", "r²SCAN+U relaxation (18 atoms, 72 k-points, spin-polarised, 6 steps): 10 min on 32 vCPUs (Intel Xeon).", "r²SCAN+U single point with band energies, 3 runs (18 atoms, spin-polarised): from 39 s (12 k-points, bands at 11 k-points) to 3.6 min (72 k-points, bands at 15 k-points) on 16 vCPUs (Intel Xeon), summing to 6.8 min.", "r²SCAN+U+SOC single point with band energies, 2 runs (18 atoms, 12 k-points): 4.5 min (bands at 11 k-points) and 32 min (with a search for the band edges over many further k-points) on 16 vCPUs (Intel Xeon).", "Together these used 23 vCPU-hours."]}}